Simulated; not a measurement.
{"formula": "K3SmAs2S8", "space_group": "C2/c", "property": "relaxed structure and ground state", "method": {"name": "vdW-DF3-opt2", "program": "VASP 6.6.1", "in_general": "The crystal is relaxed with density functional theory in VASP, a plane-wave PAW code, using vdW-DF3-opt2, a nonlocal van der Waals functional, with spin. DFT starts from a learned potential's guess (PET-MAD or PET-OMat) where that lies near the starting structure, and from the starting structure too where the guess goes far. A few collinear magnetic orders are tried wherever a moment survives, and the relaxation keeps the starting symmetry unless such an order lowers it. All this is at 0 K, for perfectly ordered crystals, without zero-point energy, spin–orbit coupling or a Hubbard U. VASP gives the energies, forces and stresses, and our own optimiser moves the atoms and the cell, with the stress corrected for the finite cutoff.", "caveats": ["Sm's empty 4f level may really lie below the conduction band, and narrow the gap.", "Holding 4f in the core can leave false steps in formation energy against La and Lu, which keep it in the valence. We haven't measured them in vdW-DF3-opt2. A frozen 4f shell overstates the lanthanides' contraction. In our r²SCAN tests against measured cells, insulators' volumes were typically 2% too large with Pr or Nd and 1 to 2% too small with Dy to Tm, against 0.5% too large with Y, La or Lu.", "Our PAW files hold the 4f electrons of Sm in the core, as those of a trivalent ion, so its 4f moments and levels are left out unless a method treats that shell by name."]}, "notes": ["Sm is calculated as trivalent, with its 4f electrons held in the core, so their moment and levels are left out."], "structure": {"cell": {"a": 10.329, "b": 18.556, "c": 8.725, "beta": 116.4}, "sites": [["K", "4a", 0, 0, 0], ["K", "4e", 0, 0.237, 0.25], ["K", "4e", 0, 0.4961, 0.25], ["Sm", "4e", 0, 0.7433, 0.25], ["As", "8f", 0.219, 0.3789, 0.1046], ["S", "8f", 0.0146, 0.3581, 0.5179], ["S", "8f", 0.1826, 0.1758, 0.6463], ["S", "8f", 0.2009, 0.1724, 0.0649], ["S", "8f", 0.2455, 0.0068, 0.8723]], "relaxed_in": "vdW-DF3-opt2", "starting_structure": "a measured one from the Crystallography Open Database", "before_relaxation": {"space_group": "C2/c", "cell": {"a": 10.374, "b": 18.823, "c": 8.848, "beta": 117.01}, "sites": [["K", "4a", 0, 0, 0], ["K", "4e", 0, 0.2362, 0.25], ["K", "4e", 0, 0.495, 0.25], ["Sm", "4e", 0, 0.743, 0.25], ["As", "8f", 0.218, 0.3769, 0.104], ["S", "8f", 0.0129, 0.3562, 0.5177], ["S", "8f", 0.1835, 0.1768, 0.6524], ["S", "8f", 0.2008, 0.1718, 0.0593], ["S", "8f", 0.2461, 0.0115, 0.8716]]}}, "values": {"volume_Å3_per_atom": 26.75, "density_g_per_cm3": 2.99, "formation_energy_eV_per_atom": -0.963, "band_gap_eV": 1.47, "least_direct_gap_eV": 1.61, "magnetic_order_without_4f_moments": "none"}, "measured": ["Measured at 220 K: a = 10.374 Å, b = 18.823 Å, c = 8.848 Å and β = 117.01° (Wu et al., Inorganic Chemistry, 2006; COD 4332844). The relaxed volume is 2.7% smaller. In the measured cell, the relaxed fractional coordinates put every atom within 0.09 Å of its measured place."], "notes_on_the_results": {"notes": ["Relaxed K₃SmAs₂S₈: space group C2/c, 28 atoms in the primitive cell, 26.75 Å³ per atom, 2.99 g/cm³", "Neighbours: K1 has 8 S (4 at 3.11 to 3.19 and 4 at 3.70 to 3.72 Å). K2 and K3 have 8 S at 3.18 to 3.42 Å. Sm has 8 S at 2.82 to 3.07 Å. As has 4 S (1 at 2.15 and 3 at 2.20 Å) [AsS₄ tetrahedron, angles 105 to 113°]. S1 and S2 have 1 As at 2.20 Å, 1 Sm at 2.82 to 2.85 Å and 3 K at 3.20 to 3.70 Å. S3 has 1 As at 2.20 Å, 2 Sm at 3.04 and 3.07 Å and 2 K at 3.37 and 3.72 Å. S4 has 1 As at 2.15 Å and 4 K at 3.11 to 3.25 Å. The shortest K–As distance is 3.72 Å.", "DFT ends in this structure both from the starting structure and from a learned potential's guess.", "Formation energy: −0.963 eV per atom, from bcc K (space group Im-3m), rhombohedral Sm (space group R-3m), grey As (space group R-3m) and orthorhombic S₈ (space group Fddd).", "Holding 4f in the core can leave false steps in formation energy against La and Lu, which keep it in the valence. We haven't measured them in vdW-DF3-opt2. A frozen 4f shell overstates the lanthanides' contraction. In our r²SCAN tests against measured cells, insulators' volumes were typically 2% too large with Pr or Nd and 1 to 2% too small with Dy to Tm, against 0.5% too large with Y, La or Lu. Sm's empty 4f level may really lie below the conduction band, and narrow the gap.", "Magnetism: no moments survive from a start with parallel spins. Sm's 4f moment is left out, since its 4f electrons are held in the core.", "Band gap (vdW-DF3-opt2): 1.47 eV, indirect, from the zone-boundary point k = (0, 1, 0) to Γ. The least direct gap is 1.61 eV, at the zone-boundary point k = (0, 1, 0). Here k is in the reciprocal axes of the conventional cell."]}, "run_times": {"this_calculation": ["The learned potential PET-OMat, first guess at the structure, which DFT may not use (28 atoms): 13 s on 4 vCPUs (AMD EPYC).", "VASP, vdW-DF3-opt2 single point, 3 runs (28 atoms): from 93 s (6 k-points, spin-polarised, light settings) to 2.7 min (36 k-points) on 32 vCPUs, summing to 6.3 min.", "The learned potential PET-OMat, finite-difference Hessian to precondition DFT's relaxation, 2 runs (28 atoms): 11 to 15 s each on 4 vCPUs (AMD EPYC).", "VASP, vdW-DF3-opt2 relaxation, 2 runs (28 atoms): 3.3 min (4 k-points, 4 steps) and 11 min (6 k-points, 5 steps) on 32 vCPUs (AMD EPYC).", "VASP, vdW-DF3-opt2 single point with band energies (28 atoms, 16 k-points, bands at 55 k-points): 8.4 min on 32 vCPUs (AMD EPYC).", "Together these used 15 vCPU-hours."]}}